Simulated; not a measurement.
{"formula": "LaPdSn3", "space_group": "Pmn2_1", "property": "orbital make-up of the electronic states", "method": {"name": "r²SCAN, with Löwdin's projections of the states", "program": "our DFT code", "known_error": "In our tests on 61 crystals, our DFT code and VASP agreed within 0.05 eV on a centre and 1 point on a share nine times in ten, but another choice of orbitals often changes a share by 10 to 60% of itself, and typically moves a centre by 0.1 eV, or by 0.3 for an early metal's d and 0.7 for a metal's p."}, "notes": ["Our DFT code projects the states on free atoms' orbitals, made orthogonal by Löwdin's method, and our own script averages over energy, so counts and shares are approximate.", "A shell's centre is the mean energy of the middle 80% of its filled states, over all its element's atoms, and its marks are the means around their 10% and 90% points. Its count includes its share of the bonds, so a formally empty shell has one too.", "Energies are from the Fermi level, and states are counted down to −12 eV, or −17 for La 5d, Sn 5s and Sn 5p. A shell may have gaps between its marks, so its centre is a mean and needn't be a level. Weight in a distant band can pull a mark far out, and the centre too.", "Densities of states are of both spins, and are converged to about 5%, except beside narrow peaks and in dips. Those at the Fermi level are averaged over about 0.1 eV, so beside a steep edge they take in its tail.", "The rest of the states lies in shells that aren't named, such as most elements' outer s, or in no orbital, as between the atoms. Most metals' empty p shells aren't projected on, so their neighbours' counts and shares take in part of that weight.", "The d shell of La is wide enough to take in part of the neighbours' states, so its weight in the filled states and at the Fermi level can be too high.", "The f shell of La is empty in the free atom, so its count is mixed in from other states, and its weight in the filled states and at the Fermi level depends much on the projection.", "These states are calculated without spin–orbit coupling, which would split Sn 5p."], "structure": {"cell": {"a": 6.728, "b": 6.128, "c": 6.294}, "sites": [["La", "2a", 0, 0.14, 0], ["Pd", "2a", 0, 0.6066, 0.2437], ["Sn", "2a", 0, 0.905, 0.5422], ["Sn", "4b", 0.2402, 0.3235, 0.4402]], "relaxed_in": "r²SCAN", "starting_structure": "a calculated one from the Alexandria database"}, "values": {"filled_shells": {"La 5d": {"electrons_per_atom": 2.2, "centre_eV": -2.73, "lower_mark_eV": -7.6, "upper_mark_eV": -0.6}, "La 4f": {"electrons_per_atom": 0.2, "centre_eV": -1.47, "lower_mark_eV": -4.7, "upper_mark_eV": -0.2}, "Pd 4d": {"electrons_per_atom": 9.3, "centre_eV": -3.9, "lower_mark_eV": -5.1, "upper_mark_eV": -2.5}, "Sn 5s": {"electrons_per_atom": 1.4, "centre_eV": -7.42, "lower_mark_eV": -9.5, "upper_mark_eV": -2.9}, "Sn 5p": {"electrons_per_atom": 2.6, "centre_eV": -2.8, "lower_mark_eV": -6.4, "upper_mark_eV": -0.8}}, "states_at_the_fermi_level_per_eV_per_atom": 0.25, "mean_states_per_eV_per_atom_in_ranges_from_the_fermi_level": {"−1.5 to 0 eV": 0.47, "−0.3 to 0 eV": 0.31, "0 to 0.3 eV": 0.32, "0 to 1.5 eV": 0.59}, "shares_at_the_fermi_level_percent": {"Sn 5p": 51, "La 5d": 21, "Sn 5s": 8, "La 4f": 7, "Pd 4d": 7, "the rest": 5}, "states_at_the_fermi_level_per_eV_per_atom_of_its_element": {"La 5d": 0.27, "La 4f": 0.091, "Pd 4d": 0.091, "Sn 5s": 0.034, "Sn 5p": 0.21}}, "ground_state": {"method": "r²SCAN", "program": "our DFT code", "energy_above_hull_meV_per_atom": 40, "magnetic_order": "none"}, "notes_on_the_results": {"notes": ["Within 1.5 eV of the Fermi level the density of states, per eV and atom and averaged over about 0.1 eV, is highest (1.18) at the upper end of that range. Within 1.5 eV of the Fermi level it is lowest (0.25) at the Fermi level.", "The remaining notes are on the crystal's structure and ground state.", "Another structure of this formula, one from OQMD in space group Cmmm, lies 40 meV per atom below the crystal."]}, "run_times": {"this_property": ["Our DFT code, r²SCAN single point with density of states (10 atoms, 6×6×6 k-mesh, 1,210-point k-mesh for the density of states): 41 s on 16 vCPUs (AMD EPYC)."]}}